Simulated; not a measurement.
{"series": "Wet etching of GeH(SiH₃)(OH)–SiH₃, with 3 further water molecules", "what_changes": "the etchant", "about": "These values are gathered from the members' own records, and the series may have further members that aren't given here. A pair of members is compared in the methods that have both. The methods disagree on it if two put it in opposite orders, each by more than any stated margin, and it's otherwise too close to tell if one is within that margin. Signs are counted likewise. A percentage is null where the mean size is within the margin. Agreement between methods doesn't show that they're right.", "quantities": [{"quantity": "the free-energy barrier at 25 °C, in kJ/mol, as the largest rise from the separate reactants, their complex or an intermediate", "methods_and_checks": ["Each cluster is a free molecule, whose name gives the bond that breaks after a dash, or as atoms 1 and 2 of its SMILES, and one step's rate isn't a film's etch rate. The functionals' values are def2-TZVPD single points by PySCF 2.15.1, in SMD water unless another continuum is named, on B3LYP-D4's structures, which a learned potential proposed, and with B3LYP-D4's vibrations. Any CCSD(T) is Psi4 1.11's DLPNO, with MP2's correction to the basis limit and ωB97M-V's solvation. The separate reactants are the cluster alone, and the etchant with its waters, each at 1 mol/L but for water, which is pure. Every method's barrier is along the path whose top is the lowest found by ωB97M-V, though it may start from a minimum beside that path, and every method's highest free energy is on that same path, which needn't be the lowest by the other methods. These calculations missed their check against measurements. ωB97M-V's barriers are 13 kJ/mol (17%) off on average for molecules in water, and order 49 of 53 clearly different pairs rightly, but its differences are about as far off as the measured ones are large. Against films' etch rates it's 27 kJ/mol (30%) off for Si, Ge and their compounds, and 44 (54%) too low for metals' oxides. It orders only 24 of 35 clear pairs of films rightly, and wrongly makes nitride faster than silica in dilute HF, and Ge slower than Si in H₂O₂.", {"for": ["OH⁻", "H₃O⁺ (hydrolysis)", "water, helped by H₃PO₄", "water, helped by NH₃", "OH⁻ with N(CH₃)₄⁺"], "about": "Water's own path also runs in such a bath, so a barrier above water's doesn't mean that this etchant slows the step."}, {"for": ["H₃O⁺ (hydrolysis)"], "about": "H₃O⁺ has to stay beside the bond, and one of its own few waters attacks, so its barrier is probably higher than in a bath. "}, {"for": ["HF with H₃O⁺", "F⁻ with NH₄⁺", "HF₂⁻ with NH₄⁺", "OH⁻ with N(CH₃)₄⁺", "H₂O₂ with HF, as an oxidant", "H₂O₂ with F⁻, as an oxidant", "H₂O₂ with NH₃, as an oxidant", "H₂O₂ with HCl, as an oxidant", "peracetic acid with HF, as an oxidant", "H₂SO₅, as an oxidant"], "about": "The etchant's parts start together, and the cost of bringing them together from a dilute bath is left out."}, {"for": ["H₂O₂, as an oxidant", "HO₂⁻, as an oxidant", "peracetic acid, as an oxidant", "H₂O₂ with HF, as an oxidant", "H₂O₂ with F⁻, as an oxidant", "H₂O₂ with NH₃, as an oxidant", "H₂O₂ with HCl, as an oxidant", "peracetic acid with HF, as an oxidant", "H₂SO₅, as an oxidant"], "about": "In our oxidations by peroxides, ωB97M-V is on average 14 kJ/mol (about 12% of the barrier) above CCSD(T) at 100 highest saddles whose O–O is over 1.7 Å, by up to 49, but on average level with it at 292 shorter ones. So a barrier with a long O–O is probably too high, and its choice between two mechanisms with unlike O–O lengths is unreliable."}, {"for": ["H₂O₂, as an oxidant", "HO₂⁻, as an oxidant", "peracetic acid, as an oxidant", "H₂O₂ with HF, as an oxidant", "H₂O₂ with F⁻, as an oxidant", "H₂O₂ with NH₃, as an oxidant", "H₂O₂ with HCl, as an oxidant", "peracetic acid with HF, as an oxidant", "H₂SO₅, as an oxidant", "ClO⁻, as an oxidant"], "about": "The products' complex is the lowest oxidised form that was found, which may lie further steps beyond the last saddle."}, {"for": ["ClO⁻, as an oxidant"], "about": "The search sought only the transfer of the oxidant's O, and not of its Cl, which may be much faster."}], "members": [{"member": "water", "note": "Direct.", "ωB97M-V": 166.6, "PBE0-D3(BJ)": 160.8, "r²SCAN-D4": 159.8, "LC-ωPBE-D3(BJ)": 176.7, "CCSD(T)": 183.2, "ωB97M-V in C-PCM": 174.6}, {"member": "OH⁻", "note": "Associative.", "ωB97M-V": 84.8, "PBE0-D3(BJ)": 84.0, "r²SCAN-D4": 83.0, "LC-ωPBE-D3(BJ)": 96.6, "CCSD(T)": 90.3, "ωB97M-V in C-PCM": 78.3}, {"member": "H₃O⁺ (hydrolysis)", "note": "Direct. Its record lists a doubt.", "ωB97M-V": 184.6, "PBE0-D3(BJ)": 179.6, "r²SCAN-D4": 177.8, "LC-ωPBE-D3(BJ)": 194.6, "ωB97M-V in C-PCM": 196.1}, {"member": "HF", "note": "Associative.", "ωB97M-V": 156.5, "PBE0-D3(BJ)": 154.8, "r²SCAN-D4": 148.8, "LC-ωPBE-D3(BJ)": 167.8, "ωB97M-V in C-PCM": 164.0}, {"member": "F⁻", "note": "Direct.", "ωB97M-V": 136.8, "PBE0-D3(BJ)": 139.0, "r²SCAN-D4": 134.8, "LC-ωPBE-D3(BJ)": 155.9, "ωB97M-V in C-PCM": 130.6}, {"member": "HF₂⁻", "note": "Direct.", "ωB97M-V": 149.0, "PBE0-D3(BJ)": 150.7, "r²SCAN-D4": 140.7, "LC-ωPBE-D3(BJ)": 165.8, "ωB97M-V in C-PCM": 146.7}, {"member": "HF with H₃O⁺", "note": "Direct. Its zero leaves out the coming together of HF and H₃O⁺ from a dilute bath, whose free energy is +21 kJ/mol by ωB97M-V at 1 mol/L, from three waters round each.", "ωB97M-V": 152.8, "PBE0-D3(BJ)": 153.8, "r²SCAN-D4": 152.3, "LC-ωPBE-D3(BJ)": 164.2, "ωB97M-V in C-PCM": 168.3}, {"member": "F⁻ with NH₄⁺", "note": "Direct. Its zero leaves out the coming together of F⁻ and NH₄⁺ from a dilute bath, whose free energy is −6 kJ/mol by ωB97M-V at 1 mol/L, from three waters round each. Its record lists a doubt.", "ωB97M-V": 147.2, "PBE0-D3(BJ)": 145.6, "r²SCAN-D4": 146.2, "LC-ωPBE-D3(BJ)": 164.4, "ωB97M-V in C-PCM": 137.0}, {"member": "HF₂⁻ with NH₄⁺", "note": "Direct. Its zero leaves out the coming together of HF₂⁻ and NH₄⁺ from a dilute bath, whose free energy is +11 kJ/mol by ωB97M-V at 1 mol/L, from three waters round each.", "ωB97M-V": 143.9, "PBE0-D3(BJ)": 141.9, "r²SCAN-D4": 133.4, "LC-ωPBE-D3(BJ)": 151.0, "ωB97M-V in C-PCM": 149.8}, {"member": "water, helped by H₃PO₄", "note": "Direct.", "ωB97M-V": 168.8, "PBE0-D3(BJ)": 161.7, "r²SCAN-D4": 161.4, "LC-ωPBE-D3(BJ)": 177.3, "ωB97M-V in C-PCM": 176.0}, {"member": "water, helped by NH₃", "note": "Associative.", "ωB97M-V": 124.5, "PBE0-D3(BJ)": 119.3, "r²SCAN-D4": 119.2, "LC-ωPBE-D3(BJ)": 132.1, "ωB97M-V in C-PCM": 127.6}, {"member": "OH⁻ with N(CH₃)₄⁺", "note": "Direct. Its zero leaves out the coming together of C₄H₁₂N⁺ and OH⁻ from a dilute bath, whose free energy is +6 kJ/mol by ωB97M-V at 1 mol/L, from three waters round each. Its record lists a doubt.", "ωB97M-V": 80.6, "PBE0-D3(BJ)": 86.5, "r²SCAN-D4": 90.6, "LC-ωPBE-D3(BJ)": 95.7, "ωB97M-V in C-PCM": 78.6}, {"member": "NH₂O⁻", "note": "Direct.", "ωB97M-V": 90.0, "PBE0-D3(BJ)": 95.4, "r²SCAN-D4": 96.0, "LC-ωPBE-D3(BJ)": 107.1, "ωB97M-V in C-PCM": 85.3}, {"member": "H₂O₂, as an oxidant", "note": "Oxidation in several steps.", "ωB97M-V": 87.0, "PBE0-D3(BJ)": 87.4, "r²SCAN-D4": 69.1, "LC-ωPBE-D3(BJ)": 122.4, "ωB97M-V in C-PCM": 84.7}, {"member": "HO₂⁻, as an oxidant", "note": "Oxidation in several steps. Its record lists a doubt.", "ωB97M-V": 47.4, "PBE0-D3(BJ)": 41.5, "r²SCAN-D4": 33.9, "LC-ωPBE-D3(BJ)": 82.9, "ωB97M-V in C-PCM": 39.2}, {"member": "peracetic acid, as an oxidant", "note": "Oxidation in several steps.", "ωB97M-V": 76.2, "PBE0-D3(BJ)": 72.5, "LC-ωPBE-D3(BJ)": 94.9, "ωB97M-V in C-PCM": 90.3}, {"member": "H₂O₂ with HF, as an oxidant", "note": "Oxidation in several steps. Its zero leaves out the coming together of HF and H₂O₂ from a dilute bath, whose free energy is +10 kJ/mol by ωB97M-V at 1 mol/L, from three waters round each.", "ωB97M-V": 76.5, "PBE0-D3(BJ)": 77.9, "r²SCAN-D4": 60.2, "ωB97M-V in C-PCM": 71.3}, {"member": "H₂O₂ with F⁻, as an oxidant", "note": "Oxidation in several steps. Its zero leaves out the coming together of F⁻ and H₂O₂ from a dilute bath, whose free energy is −6 kJ/mol by ωB97M-V at 1 mol/L, from three waters round each.", "ωB97M-V": 107.0, "PBE0-D3(BJ)": 97.7, "r²SCAN-D4": 69.4, "LC-ωPBE-D3(BJ)": 141.8, "ωB97M-V in C-PCM": 99.7}, {"member": "H₂O₂ with NH₃, as an oxidant", "note": "Oxidation in several steps. Its zero leaves out the coming together of NH₃ and H₂O₂ from a dilute bath, whose free energy is +3 kJ/mol by ωB97M-V at 1 mol/L, from three waters round each.", "ωB97M-V": 65.8, "PBE0-D3(BJ)": 59.0, "r²SCAN-D4": 44.8, "LC-ωPBE-D3(BJ)": 97.6, "ωB97M-V in C-PCM": 62.7}, {"member": "H₂O₂ with HCl, as an oxidant", "note": "Oxidation in several steps. Its zero leaves out the coming together of Cl⁻, H₃O⁺ and H₂O₂ from a dilute bath, whose free energy is +42 kJ/mol by ωB97M-V at 1 mol/L, from three waters round each.", "ωB97M-V": 88.6, "PBE0-D3(BJ)": 88.6, "LC-ωPBE-D3(BJ)": 116.1, "ωB97M-V in C-PCM": 87.2}, {"member": "peracetic acid with HF, as an oxidant", "note": "Oxidation in several steps. Its zero leaves out the coming together of C₂H₄O₃ and HF from a dilute bath, whose free energy is +7 kJ/mol by ωB97M-V at 1 mol/L, from three waters round each.", "ωB97M-V": 81.1, "PBE0-D3(BJ)": 66.3, "r²SCAN-D4": 54.7, "LC-ωPBE-D3(BJ)": 99.4, "ωB97M-V in C-PCM": 83.5}, {"member": "H₂SO₅, as an oxidant", "note": "Oxidation in one step. Its zero leaves out the coming together of HSO₅⁻ and H₃O⁺ from a dilute bath, whose free energy is +20 kJ/mol by ωB97M-V at 1 mol/L, from three waters round each.", "ωB97M-V": 80.7, "PBE0-D3(BJ)": 73.2, "r²SCAN-D4": 55.1, "LC-ωPBE-D3(BJ)": 95.8, "ωB97M-V in C-PCM": 86.3}, {"member": "ClO⁻, as an oxidant", "note": "Oxidation in several steps.", "ωB97M-V": 44.9, "PBE0-D3(BJ)": 40.9, "LC-ωPBE-D3(BJ)": 66.3, "ωB97M-V in C-PCM": 36.9}]}, {"quantity": "the path's highest free energy above the separate reactants at 25 °C, in kJ/mol", "methods_and_checks": ["Each cluster is a free molecule, whose name gives the bond that breaks after a dash, or as atoms 1 and 2 of its SMILES, and one step's rate isn't a film's etch rate. The functionals' values are def2-TZVPD single points by PySCF 2.15.1, in SMD water unless another continuum is named, on B3LYP-D4's structures, which a learned potential proposed, and with B3LYP-D4's vibrations. Any CCSD(T) is Psi4 1.11's DLPNO, with MP2's correction to the basis limit and ωB97M-V's solvation. The separate reactants are the cluster alone, and the etchant with its waters, each at 1 mol/L but for water, which is pure. Every method's barrier is along the path whose top is the lowest found by ωB97M-V, though it may start from a minimum beside that path, and every method's highest free energy is on that same path, which needn't be the lowest by the other methods. These calculations missed their check against measurements. ωB97M-V's barriers are 13 kJ/mol (17%) off on average for molecules in water, and order 49 of 53 clearly different pairs rightly, but its differences are about as far off as the measured ones are large. Against films' etch rates it's 27 kJ/mol (30%) off for Si, Ge and their compounds, and 44 (54%) too low for metals' oxides. It orders only 24 of 35 clear pairs of films rightly, and wrongly makes nitride faster than silica in dilute HF, and Ge slower than Si in H₂O₂.", {"for": ["OH⁻", "H₃O⁺ (hydrolysis)", "water, helped by H₃PO₄", "water, helped by NH₃", "OH⁻ with N(CH₃)₄⁺"], "about": "Water's own path also runs in such a bath, so a barrier above water's doesn't mean that this etchant slows the step."}, {"for": ["H₃O⁺ (hydrolysis)"], "about": "H₃O⁺ has to stay beside the bond, and one of its own few waters attacks, so its barrier is probably higher than in a bath. "}, {"for": ["HF with H₃O⁺", "F⁻ with NH₄⁺", "HF₂⁻ with NH₄⁺", "OH⁻ with N(CH₃)₄⁺", "H₂O₂ with HF, as an oxidant", "H₂O₂ with F⁻, as an oxidant", "H₂O₂ with NH₃, as an oxidant", "H₂O₂ with HCl, as an oxidant", "peracetic acid with HF, as an oxidant", "H₂SO₅, as an oxidant"], "about": "The etchant's parts start together, and the cost of bringing them together from a dilute bath is left out."}, {"for": ["H₂O₂, as an oxidant", "HO₂⁻, as an oxidant", "peracetic acid, as an oxidant", "H₂O₂ with HF, as an oxidant", "H₂O₂ with F⁻, as an oxidant", "H₂O₂ with NH₃, as an oxidant", "H₂O₂ with HCl, as an oxidant", "peracetic acid with HF, as an oxidant", "H₂SO₅, as an oxidant"], "about": "In our oxidations by peroxides, ωB97M-V is on average 14 kJ/mol (about 12% of the barrier) above CCSD(T) at 100 highest saddles whose O–O is over 1.7 Å, by up to 49, but on average level with it at 292 shorter ones. So a barrier with a long O–O is probably too high, and its choice between two mechanisms with unlike O–O lengths is unreliable."}, {"for": ["H₂O₂, as an oxidant", "HO₂⁻, as an oxidant", "peracetic acid, as an oxidant", "H₂O₂ with HF, as an oxidant", "H₂O₂ with F⁻, as an oxidant", "H₂O₂ with NH₃, as an oxidant", "H₂O₂ with HCl, as an oxidant", "peracetic acid with HF, as an oxidant", "H₂SO₅, as an oxidant", "ClO⁻, as an oxidant"], "about": "The products' complex is the lowest oxidised form that was found, which may lie further steps beyond the last saddle."}, {"for": ["ClO⁻, as an oxidant"], "about": "The search sought only the transfer of the oxidant's O, and not of its Cl, which may be much faster."}], "members": [{"member": "water", "ωB97M-V": 166.6, "PBE0-D3(BJ)": 160.8, "r²SCAN-D4": 159.8, "LC-ωPBE-D3(BJ)": 176.7, "CCSD(T)": 183.2, "ωB97M-V in C-PCM": 174.6}, {"member": "OH⁻", "ωB97M-V": 84.8, "PBE0-D3(BJ)": 84.0, "r²SCAN-D4": 83.0, "LC-ωPBE-D3(BJ)": 96.6, "CCSD(T)": 90.3, "ωB97M-V in C-PCM": 78.3}, {"member": "H₃O⁺ (hydrolysis)", "ωB97M-V": 184.6, "PBE0-D3(BJ)": 179.6, "r²SCAN-D4": 177.8, "LC-ωPBE-D3(BJ)": 194.6, "ωB97M-V in C-PCM": 196.1}, {"member": "HF", "ωB97M-V": 156.5, "PBE0-D3(BJ)": 154.8, "r²SCAN-D4": 148.8, "LC-ωPBE-D3(BJ)": 167.8, "ωB97M-V in C-PCM": 164.0}, {"member": "F⁻", "ωB97M-V": 136.8, "PBE0-D3(BJ)": 139.0, "r²SCAN-D4": 134.8, "LC-ωPBE-D3(BJ)": 155.9, "ωB97M-V in C-PCM": 130.6}, {"member": "HF₂⁻", "ωB97M-V": 149.0, "PBE0-D3(BJ)": 150.7, "r²SCAN-D4": 140.7, "LC-ωPBE-D3(BJ)": 165.8, "ωB97M-V in C-PCM": 146.7}, {"member": "HF with H₃O⁺", "ωB97M-V": 152.8, "PBE0-D3(BJ)": 153.8, "r²SCAN-D4": 152.3, "LC-ωPBE-D3(BJ)": 164.2, "ωB97M-V in C-PCM": 168.3}, {"member": "F⁻ with NH₄⁺", "ωB97M-V": 147.2, "PBE0-D3(BJ)": 145.6, "r²SCAN-D4": 146.2, "LC-ωPBE-D3(BJ)": 164.4, "ωB97M-V in C-PCM": 137.0}, {"member": "HF₂⁻ with NH₄⁺", "ωB97M-V": 143.9, "PBE0-D3(BJ)": 141.9, "r²SCAN-D4": 133.4, "LC-ωPBE-D3(BJ)": 151.0, "ωB97M-V in C-PCM": 149.8}, {"member": "water, helped by H₃PO₄", "ωB97M-V": 168.8, "PBE0-D3(BJ)": 161.7, "r²SCAN-D4": 161.4, "LC-ωPBE-D3(BJ)": 177.3, "ωB97M-V in C-PCM": 176.0}, {"member": "water, helped by NH₃", "ωB97M-V": 124.5, "PBE0-D3(BJ)": 119.3, "r²SCAN-D4": 119.2, "LC-ωPBE-D3(BJ)": 132.1, "ωB97M-V in C-PCM": 127.6}, {"member": "OH⁻ with N(CH₃)₄⁺", "ωB97M-V": 80.6, "PBE0-D3(BJ)": 86.5, "r²SCAN-D4": 89.3, "LC-ωPBE-D3(BJ)": 95.7, "ωB97M-V in C-PCM": 77.4}, {"member": "NH₂O⁻", "ωB97M-V": 90.0, "PBE0-D3(BJ)": 95.4, "r²SCAN-D4": 96.0, "LC-ωPBE-D3(BJ)": 107.1, "ωB97M-V in C-PCM": 85.3}, {"member": "H₂O₂, as an oxidant", "ωB97M-V": 87.0, "PBE0-D3(BJ)": 87.4, "r²SCAN-D4": 69.1, "LC-ωPBE-D3(BJ)": 122.4, "ωB97M-V in C-PCM": 84.7}, {"member": "HO₂⁻, as an oxidant", "ωB97M-V": 47.4, "PBE0-D3(BJ)": 41.5, "r²SCAN-D4": 33.9, "LC-ωPBE-D3(BJ)": 82.9, "ωB97M-V in C-PCM": 37.3}, {"member": "peracetic acid, as an oxidant", "ωB97M-V": 76.2, "PBE0-D3(BJ)": 72.5, "LC-ωPBE-D3(BJ)": 94.9, "ωB97M-V in C-PCM": 90.3}, {"member": "H₂O₂ with HF, as an oxidant", "ωB97M-V": 76.5, "PBE0-D3(BJ)": 77.9, "r²SCAN-D4": 60.2, "ωB97M-V in C-PCM": 71.3}, {"member": "H₂O₂ with F⁻, as an oxidant", "ωB97M-V": 107.0, "PBE0-D3(BJ)": 97.7, "r²SCAN-D4": 69.4, "LC-ωPBE-D3(BJ)": 141.8, "ωB97M-V in C-PCM": 99.7}, {"member": "H₂O₂ with NH₃, as an oxidant", "ωB97M-V": 65.8, "PBE0-D3(BJ)": 59.0, "r²SCAN-D4": 44.8, "LC-ωPBE-D3(BJ)": 97.6, "ωB97M-V in C-PCM": 62.7}, {"member": "H₂O₂ with HCl, as an oxidant", "ωB97M-V": 88.6, "PBE0-D3(BJ)": 88.6, "LC-ωPBE-D3(BJ)": 116.1, "ωB97M-V in C-PCM": 87.2}, {"member": "peracetic acid with HF, as an oxidant", "ωB97M-V": 81.1, "PBE0-D3(BJ)": 66.3, "r²SCAN-D4": 54.7, "LC-ωPBE-D3(BJ)": 99.4, "ωB97M-V in C-PCM": 83.5}, {"member": "H₂SO₅, as an oxidant", "ωB97M-V": 80.7, "PBE0-D3(BJ)": 73.2, "r²SCAN-D4": 55.1, "LC-ωPBE-D3(BJ)": 95.8, "ωB97M-V in C-PCM": 85.7}, {"member": "ClO⁻, as an oxidant", "ωB97M-V": 44.9, "PBE0-D3(BJ)": 40.9, "LC-ωPBE-D3(BJ)": 66.3, "ωB97M-V in C-PCM": 36.9}]}, {"quantity": "the free energy of the whole reaction with the neutral reagent, between separate molecules with no explicit water at 25 °C, in kJ/mol", "methods_and_checks": ["Each cluster is a free molecule, whose name gives the bond that breaks after a dash, or as atoms 1 and 2 of its SMILES, and one step's rate isn't a film's etch rate. The functionals' values are def2-TZVPD single points by PySCF 2.15.1, in SMD water unless another continuum is named, on B3LYP-D4's structures, which a learned potential proposed, and with B3LYP-D4's vibrations. Any CCSD(T) is Psi4 1.11's DLPNO, with MP2's correction to the basis limit and ωB97M-V's solvation. The separate reactants are the cluster alone, and the etchant with its waters, each at 1 mol/L but for water, which is pure.", "Against eight measured equilibria, ωB97M-V's net reactions are 28 kJ/mol (109%) too favourable for the four in which HF replaces a borate's OH, and 6 (47%) off on average for the rest.", {"for": ["HF"], "about": "Against the NBS tables (Wagman et al., J. Phys. Chem. Ref. Data 11, Suppl. 2, 1982), ωB97M-V in SMD hydrates a lone HF 14 kJ/mol (43%) too weakly, and a water 4 kJ/mol (16%) too strongly, which by itself makes the side with HF too high."}], "members": [{"member": "water", "ωB97M-V": -33.1, "PBE0-D3(BJ)": -16.0, "r²SCAN-D4": -27.5, "LC-ωPBE-D3(BJ)": -24.0, "CCSD(T)": -26.7, "ωB97M-V in C-PCM": -34.2}, {"member": "HF", "ωB97M-V": -66.9, "PBE0-D3(BJ)": -48.3, "r²SCAN-D4": -63.2, "LC-ωPBE-D3(BJ)": -57.2, "CCSD(T)": -56.2, "ωB97M-V in C-PCM": -65.5}, {"member": "H₂O₂, as an oxidant", "ωB97M-V": -447.1, "PBE0-D3(BJ)": -425.2, "r²SCAN-D4": -437.4, "LC-ωPBE-D3(BJ)": -440.9, "CCSD(T)": -454.3, "ωB97M-V in C-PCM": -446.5}, {"member": "peracetic acid, as an oxidant", "ωB97M-V": -450.5, "PBE0-D3(BJ)": -426.2, "r²SCAN-D4": -431.3, "LC-ωPBE-D3(BJ)": -445.3, "CCSD(T)": -454.9, "ωB97M-V in C-PCM": -447.9}, {"member": "H₂SO₅, as an oxidant", "ωB97M-V": -469.3, "PBE0-D3(BJ)": -447.3, "r²SCAN-D4": -452.0, "LC-ωPBE-D3(BJ)": -466.6, "CCSD(T)": -474.1, "ωB97M-V in C-PCM": -467.7}], "agreement": {"margin": 4.0, "all methods": {"on_each_member's_sign": {"agree": 5, "disagree": 0}, "on_each_pair's_order": {"agree": 9, "disagree": 1}}, "PBE0-D3(BJ) against ωB97M-V": {"on_each_member's_sign": {"agree": 5, "disagree": 0}, "on_each_pair's_order": {"agree": 9, "disagree": 0, "too_close_to_tell": 1}, "mean_difference": 20.8, "mean_absolute_difference_as_percent_of_the_mean_size": 7.1, "mean_absolute_difference_in_changes_between_members_as_percent_of_their_mean_size": 1.4}, "r²SCAN-D4 against ωB97M-V": {"on_each_member's_sign": {"agree": 5, "disagree": 0}, "on_each_pair's_order": {"agree": 9, "disagree": 0, "too_close_to_tell": 1}, "mean_difference": 11.1, "mean_absolute_difference_as_percent_of_the_mean_size": 3.8, "mean_absolute_difference_in_changes_between_members_as_percent_of_their_mean_size": 3.4}, "LC-ωPBE-D3(BJ) against ωB97M-V": {"on_each_member's_sign": {"agree": 5, "disagree": 0}, "on_each_pair's_order": {"agree": 9, "disagree": 0, "too_close_to_tell": 1}, "mean_difference": 6.58, "mean_absolute_difference_as_percent_of_the_mean_size": 2.2, "mean_absolute_difference_in_changes_between_members_as_percent_of_their_mean_size": 1.4}, "CCSD(T) against ωB97M-V": {"on_each_member's_sign": {"agree": 5, "disagree": 0}, "on_each_pair's_order": {"agree": 9, "disagree": 0, "too_close_to_tell": 1}, "mean_difference": 0.14, "mean_absolute_difference_as_percent_of_the_mean_size": 2.3, "mean_absolute_difference_in_changes_between_members_as_percent_of_their_mean_size": 3.7}, "ωB97M-V in C-PCM against ωB97M-V": {"on_each_member's_sign": {"agree": 5, "disagree": 0}, "on_each_pair's_order": {"agree": 9, "disagree": 0, "too_close_to_tell": 1}, "mean_difference": 1.02, "mean_absolute_difference_as_percent_of_the_mean_size": 0.5, "mean_absolute_difference_in_changes_between_members_as_percent_of_their_mean_size": 0.7}}}]}